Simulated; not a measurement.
{"material": "amorphous SiO₂/largely crystalline HfO₂ with an oxide layer of 75% Ce and 25% Ac", "family": "dipole layers between amorphous silica and largely crystalline hafnia", "design": {"dopant": "Ac", "codopant": "Ce", "share": 75}, "added_cations_1e14_per_cm2": {"Ac": 1.81, "Ce": 5.44}, "method": "Learned potentials made this structure. NEP89 quenched the two films, and PET-MAD relaxed them, and then, with every mass set to 25 u, melted the middle of the stack at 5000 K, held it at 3200 K for 4.5 ps, cooled it to 1400 K in 9 ps and then to 100 K, and relaxed it. r²SCAN at 500 eV (PAW, Γ point, dipole correction) then relaxed it for up to 12 steps, towards 0.12 eV/Å. Atoms tagged 0 stayed where the potentials put them, and those tagged 2 moved as one body. The undoped stacks' and crystalline oxides' values were calculated beforehand in the DFT code, with the same PAW files. A threshold shift is the vacuum step of a blank, which is the same stack with a layer of HfO₂, less this stack's.", "check_against_measurements": "This method missed its check: for six elements, differences between mean shifts were 0.32 V off, where 0.25 was allowed and predicting no change gives 0.44. That supports a large change's direction, and not its size. The other quantities are unchecked. No measured shift was compared for Ac. No measured shift was compared for Ce.", "limits": "There is no silicon channel, gate metal or fixed charge, and the layer was put at the interface by hand. The potentials have no explicit long-range electrostatics. PET-MAD's energies favour large dipoles more than r²SCAN's do, so it probably exaggerates differences between layers. The slab's free faces can set its gap. The melt's height is fixed by an assumed volume for each oxide, which the added thickness mostly repeats.", "note": "This is one small glass. Its step scatters from glass to glass by 0.6 to 1.2 V, depending on the layer, so only the mean of many is a prediction. A state's shares are as the DFT code divides it among the atoms, and another division would give other shares.", "zero_of_the_shifts": "The blank only adds HfO₂ to HfO₂, which should shift nothing, yet its vacuum step lies 0.26 ± 0.05 V from that of the stack with no layer, for an unknown cause. So the zero of these shifts is unsure by about that much, and those from the blank were mostly more negative than the measured ones.", "threshold_shift_of_all_cells_V": {"mean": -0.595, "standard_error": 0.069, "cells": 121, "mean_from_the_stack_with_no_layer": -0.328}, "r2SCAN": {"vacuum_step_hafnia_less_silica_eV": -0.719, "slab_gap_eV": 1.339, "highest_filled_state_shares": {"O": 0.96, "Si": 0.0, "Hf": 0.04, "Ce": 0.0, "Ac": 0.0}, "lowest_empty_state_shares": {"O": 0.03, "Si": 0.0, "Hf": 0.0, "Ce": 0.97, "Ac": 0.0}, "threshold_shift_V": -0.9, "largest_force_left_eV_per_angstrom": 0.23, "dopants": {"Ac": {"effective_coordination_number": 5.58, "oxygen_bond_angstrom": 2.517, "share_of_its_oxygens_on_Si": 0.62, "share_of_its_oxygens_on_Hf": 0.46}, "Ce": {"effective_coordination_number": 5.17, "oxygen_bond_angstrom": 2.243, "share_of_its_oxygens_on_Si": 0.31, "share_of_its_oxygens_on_Hf": 0.75}}, "Si_O_Si_bridges": 42, "oxygens_on_one_Si": 12, "O_O_bonds": 0}, "structure_from_the_learned_potentials": {"cell_angstrom": [10.5, 10.5, 30.0], "elements": "O O O O O O Si Si O Si Si O Si Si O O O Si O O O O O Si O Si O O O O O O Si O O Si Si Si O Si O O O O Si O O O Si O O Si Si Si O Si O O O Si O Si O O O Si O O O Si O O O Hf O Hf O O Hf O O O O O Hf Hf O O O O O O Hf O Hf O O O O Hf O O O O O O Hf Hf Hf Hf O O Hf O O O Hf Hf O O O Hf O O O Hf Hf Hf O Hf O O O Hf Hf O O Hf O O O O O Hf O O O Ce O Ac Ce Ac Ce O Ce O O O O O O O O Ce O O Ce", "tags": "01001011010111000000111110000110010111011001010100001110001000111111111121122112221212221211211211112221111212112222212221212222212112111211211111111111111111111111111", "positions_angstrom": [[6.141, 8.973, 7.539], [10.325, 2.837, 12.308], [9.391, 1.949, 9.299], [10.166, 5.298, 6.493], [0.769, 7.681, 10.118], [6.963, 2.756, 8.652], [8.333, 3.248, 9.461], [3.137, 10.321, 14.404], [1.742, 6.793, 5.721], [4.756, 8.715, 10.598], [8.683, 5.002, 7.099], [2.176, 3.452, 12.818], [7.907, 5.422, 11.517], [7.862, 9.726, 14.502], [5.403, 3.307, 6.694], [3.148, 7.397, 7.898], [1.824, 9.548, 8.222], [3.17, 6.574, 6.493], [3.683, 3.306, 8.672], [4.172, 9.455, 9.289], [3.962, 9.628, 11.712], [8.517, 0.225, 11.302], [0.73, 5.334, 11.53], [3.262, 3.229, 10.208], [6.339, 8.978, 10.95], [0.199, 6.823, 6.244], [8.494, 9.266, 6.815], [4.538, 7.1, 5.765], [6.724, 8.22, 5.244], [3.604, 1.829, 10.966], [0.457, 0.881, 16.564], [7.877, 6.436, 6.878], [0.592, 8.653, 8.809], [1.663, 3.356, 10.28], [10.077, 9.801, 9.293], [9.029, 0.409, 9.754], [0.116, 6.827, 11.378], [6.987, 10.301, 11.681], [7.638, 0.006, 9.054], [7.726, 6.611, 14.441], [1.584, 10.365, 14.016], [3.407, 5.007, 6.745], [8.854, 4.558, 8.673], [0.316, 7.589, 12.754], [5.357, 8.448, 6.182], [5.262, 3.929, 19.681], [4.016, 9.436, 6.524], [6.931, 10.159, 13.282], [8.147, 7.855, 6.033], [7.968, 3.675, 6.414], [6.979, 1.038, 6.706], [7.304, 10.127, 7.527], [4.33, 0.708, 11.846], [5.071, 5.688, 10.181], [7.069, 10.05, 15.901], [4.506, 4.257, 7.661], [0.11, 7.644, 7.646], [5.345, 5.358, 8.574], [1.81, 9.174, 16.888], [3.329, 9.028, 7.973], [9.567, 7.525, 5.265], [6.842, 2.643, 7.042], [8.121, 3.86, 10.97], [9.509, 3.105, 15.292], [4.4, 7.147, 10.478], [1.917, 0.288, 16.95], [4.174, 4.468, 10.849], [3.218, 0.591, 15.889], [6.49, 5.815, 10.882], [1.021, 3.767, 11.734], [3.784, 8.857, 14.586], [8.245, 8.164, 14.132], [10.433, 3.569, 24.754], [5.276, 9.476, 20.15], [2.508, 0.81, 18.332], [10.431, 10.259, 23.229], [5.182, 9.141, 22.941], [8.92, 6.355, 18.349], [5.086, 5.941, 20.488], [5.181, 6.419, 22.742], [5.182, 3.889, 22.932], [6.929, 3.57, 24.752], [4.162, 5.019, 15.994], [8.681, 9.144, 22.936], [5.118, 4.304, 17.699], [6.931, 5.008, 23.222], [10.434, 6.375, 24.694], [10.429, 1.126, 24.706], [7.084, 2.244, 20.801], [1.68, 9.139, 22.937], [4.876, 6.265, 18.439], [3.294, 5.179, 21.101], [1.68, 7.667, 24.326], [4.848, 9.141, 18.113], [2.036, 4.704, 16.677], [8.682, 3.894, 22.94], [9.024, 6.489, 11.048], [7.518, 9.699, 18.473], [6.901, 5.292, 21.163], [5.089, 2.224, 20.786], [5.189, 1.168, 22.745], [8.681, 6.422, 22.739], [3.428, 8.815, 24.756], [0.486, 4.312, 17.849], [6.975, 9.995, 21.129], [1.838, 8.783, 19.787], [8.679, 9.361, 20.242], [1.681, 2.42, 24.33], [8.749, 2.211, 19.796], [5.181, 7.668, 24.329], [4.243, 7.798, 20.417], [5.288, 2.582, 16.532], [10.433, 5.006, 23.223], [3.432, 6.373, 24.698], [1.686, 6.416, 22.74], [10.43, 8.816, 24.753], [3.431, 10.253, 23.228], [8.981, 0.156, 17.118], [6.93, 6.376, 24.697], [6.932, 8.817, 24.754], [8.682, 1.174, 22.745], [4.196, 6.878, 14.976], [1.683, 3.887, 22.936], [9.841, 7.702, 20.536], [3.432, 3.567, 24.753], [3.432, 5.005, 23.223], [8.68, 7.672, 24.324], [5.183, 2.422, 24.327], [3.434, 1.125, 24.697], [8.649, 5.946, 20.368], [1.677, 1.167, 22.748], [2.253, 6.666, 16.021], [9.643, 0.316, 19.051], [6.932, 10.26, 23.23], [1.76, 4.073, 19.87], [10.331, 10.22, 21.222], [3.043, 3.978, 18.21], [8.682, 2.421, 24.331], [8.806, 6.138, 15.543], [0.353, 2.575, 20.137], [6.936, 1.127, 24.705], [2.992, 2.575, 20.563], [5.303, 0.954, 19.27], [1.227, 7.167, 20.822], [6.262, 6.896, 15.136], [8.672, 4.124, 19.421], [0.148, 5.279, 21.01], [3.026, 7.839, 18.25], [7.245, 7.574, 19.887], [0.362, 8.215, 14.971], [8.891, 4.29, 17.111], [4.096, 3.589, 14.002], [5.438, 0.647, 17.165], [4.011, 0.914, 13.456], [1.62, 0.706, 20.334], [7.699, 5.607, 13.145], [3.749, 10.455, 21.086], [9.271, 8.68, 16.866], [2.02, 3.294, 15.356], [6.904, 5.006, 17.177], [5.889, 0.992, 11.48], [4.025, 5.894, 13.43], [1.839, 6.225, 19.179], [0.327, 2.025, 14.277], [8.154, 2.009, 17.81], [9.248, 0.024, 14.751], [7.435, 7.544, 17.566]]}, "structure_after_r2SCAN": {"cell_angstrom": [10.5, 10.5, 30.0], "elements": "O O O O O O Si Si O Si Si O Si Si O O O Si O O O O O Si O Si O O O O O O Si O O Si Si Si O Si O O O O Si O O O Si O O Si Si Si O Si O O O Si O Si O O O Si O O O Si O O O Hf O Hf O O Hf O O O O O Hf Hf O O O O O O Hf O Hf O O O O Hf O O O O O O Hf Hf Hf Hf O O Hf O O O Hf Hf O O O Hf O O O Hf Hf Hf O Hf O O O Hf Hf O O Hf O O O O O Hf O O O Ce O Ac Ce Ac Ce O Ce O O O O O O O O Ce O O Ce", "tags": "01001011010111000000111110000110010111011001010100001110001000111111111121122112221212221211211211112221111212112222212221212222212112111211211111111111111111111111111", "positions_angstrom": [[6.141, 8.973, 7.539], [10.472, 2.994, 12.357], [9.391, 1.949, 9.299], [10.166, 5.298, 6.493], [0.867, 7.701, 10.099], [6.963, 2.756, 8.652], [8.338, 3.248, 9.47], [3.369, 10.34, 14.337], [1.742, 6.793, 5.721], [4.8, 8.736, 10.605], [8.683, 5.002, 7.099], [2.353, 3.499, 12.832], [8.019, 5.461, 11.485], [8.072, 9.924, 14.575], [5.403, 3.307, 6.694], [3.148, 7.397, 7.898], [1.824, 9.548, 8.222], [3.17, 6.574, 6.493], [3.683, 3.306, 8.672], [4.172, 9.455, 9.289], [3.974, 9.668, 11.68], [8.556, 0.235, 11.303], [0.965, 5.506, 11.708], [3.321, 3.283, 10.219], [6.368, 9.004, 11.066], [0.199, 6.823, 6.244], [8.494, 9.266, 6.815], [4.538, 7.1, 5.765], [6.724, 8.22, 5.244], [3.616, 1.837, 10.906], [0.852, 0.928, 16.612], [7.877, 6.436, 6.878], [0.592, 8.653, 8.809], [1.743, 3.524, 10.323], [10.077, 9.801, 9.293], [9.033, 0.409, 9.751], [0.213, 6.908, 11.388], [7.044, 10.346, 11.758], [7.638, 0.006, 9.054], [7.967, 6.789, 14.406], [1.804, 10.371, 14.019], [3.407, 5.007, 6.745], [8.854, 4.558, 8.673], [0.266, 7.778, 12.7], [5.357, 8.448, 6.182], [5.851, 4.027, 19.666], [4.016, 9.436, 6.524], [7.08, 10.38, 13.38], [8.147, 7.855, 6.033], [7.968, 3.675, 6.414], [6.979, 1.038, 6.706], [7.304, 10.127, 7.527], [4.379, 0.737, 11.771], [5.161, 5.706, 10.184], [7.324, 10.171, 16.024], [4.506, 4.257, 7.661], [0.11, 7.644, 7.646], [5.345, 5.358, 8.574], [2.199, 9.191, 16.917], [3.329, 9.028, 7.973], [9.567, 7.525, 5.265], [6.842, 2.643, 7.042], [8.148, 3.862, 10.988], [9.805, 3.192, 15.242], [4.482, 7.161, 10.476], [2.303, 0.3, 16.942], [4.312, 4.457, 10.862], [3.518, 0.622, 15.804], [6.606, 5.858, 10.832], [1.174, 3.918, 11.808], [4.079, 8.907, 14.494], [8.424, 8.37, 14.154], [11.082, 3.685, 24.799], [5.958, 9.42, 20.161], [3.12, 0.807, 18.238], [11.08, 10.376, 23.274], [5.83, 9.257, 22.987], [9.195, 6.596, 18.427], [5.743, 6.124, 20.485], [5.829, 6.535, 22.788], [5.831, 4.006, 22.978], [7.578, 3.686, 24.797], [4.572, 5.047, 15.941], [9.33, 9.261, 22.981], [5.512, 4.413, 17.709], [7.58, 5.124, 23.268], [11.082, 6.492, 24.739], [11.078, 1.242, 24.751], [7.81, 2.337, 20.759], [2.329, 9.256, 22.982], [5.185, 6.338, 18.439], [3.967, 5.262, 21.179], [2.329, 7.783, 24.371], [5.399, 9.138, 18.122], [2.477, 4.765, 16.616], [9.331, 4.011, 22.985], [9.191, 6.42, 10.952], [8.069, 9.733, 18.636], [7.532, 5.345, 21.2], [5.834, 2.317, 20.798], [5.838, 1.284, 22.79], [9.33, 6.538, 22.785], [4.077, 8.932, 24.801], [0.743, 4.794, 17.463], [7.586, 10.094, 21.2], [2.303, 8.923, 19.8], [9.344, 9.595, 20.359], [2.33, 2.536, 24.376], [9.467, 2.388, 19.738], [5.829, 7.785, 24.374], [4.658, 7.891, 20.463], [5.668, 2.623, 16.649], [11.082, 5.122, 23.268], [4.08, 6.489, 24.743], [2.334, 6.533, 22.785], [11.078, 8.933, 24.798], [4.08, 10.37, 23.273], [9.37, 0.29, 17.16], [7.579, 6.492, 24.742], [7.58, 8.934, 24.8], [9.331, 1.29, 22.79], [4.498, 6.928, 14.918], [2.332, 4.003, 22.981], [10.313, 7.84, 20.539], [4.081, 3.683, 24.798], [4.081, 5.122, 23.268], [9.329, 7.788, 24.37], [5.832, 2.538, 24.372], [4.082, 1.241, 24.742], [9.228, 6.02, 20.39], [2.326, 1.283, 22.793], [2.66, 6.727, 15.981], [10.192, 0.455, 19.064], [7.58, 10.376, 23.275], [2.504, 4.213, 20.107], [11.005, 10.384, 21.25], [3.395, 4.087, 18.266], [9.33, 2.538, 24.376], [9.102, 6.29, 15.438], [1.08, 2.716, 20.112], [7.584, 1.243, 24.75], [3.708, 2.648, 20.648], [5.889, 0.966, 19.323], [1.736, 7.353, 20.924], [6.531, 7.025, 15.165], [9.369, 4.295, 19.397], [0.718, 5.43, 21.102], [3.474, 7.91, 18.311], [7.256, 7.622, 19.964], [0.621, 8.218, 14.968], [9.247, 4.458, 17.011], [4.409, 3.622, 13.898], [5.559, 0.69, 17.228], [4.148, 0.979, 13.382], [2.371, 0.815, 20.399], [7.853, 5.778, 13.105], [4.35, 10.487, 21.135], [9.589, 8.812, 16.809], [2.402, 3.299, 15.358], [7.254, 5.176, 17.203], [5.944, 1.013, 11.43], [4.318, 5.944, 13.375], [2.354, 6.334, 19.361], [0.64, 2.12, 14.265], [8.776, 2.198, 17.817], [9.456, 0.232, 14.829], [7.76, 7.736, 17.57]]}, "run_times": ["melt and quench of 2 cells with the learned potential PET-MAD, 64 runs (167 atoms): 2,176 to 5,663 s each on 4 vCPUs (AMD EPYC, Intel Xeon).", "r²SCAN relaxation, 126 runs (167 atoms): 623 to 8,731 s each on 16 vCPUs (AMD EPYC, Intel Xeon).", "HSE06 single point, 4 runs (167 atoms): 1,169 to 1,828 s each on 16 vCPUs (AMD EPYC, Intel Xeon).", "r²SCAN relaxation, with no result as it passed its time limit: 21,604 s on 16 vCPUs (Intel Xeon)."]}